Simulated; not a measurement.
{"formula": "BaPtO3", "space_group": "C2/m", "property": "electric field gradients and quadrupole couplings", "method": {"name": "r²SCAN", "program": "dft", "known_error": "In our tests on 74 crystals, 83 quadrupole couplings of various elements lay typically 10% from the measured ones, and within 25% four times in five, though small ones can be far off."}, "notes": ["The gradients are for atoms at rest. Vzz is the tensor's principal value of largest size. A coupling is the size of eQVzz/h, for the isotope's tabulated quadrupole moment Q (Stone, IAEA, INDC(NDS)-0833, 2021). A site's number counts its element's sites in the structure's order.", "Spin–orbit coupling is left out, which can move the gradients at and beside Pt. In our tests it moved some heavy elements' by next to nothing, and Bi's in Bi₂Se₃ by over half.", "The remaining notes are on the crystal's structure and ground state.", "In our tests on compounds of Rh, Ir, Pd, Pt or Au with oxygen or a halogen, the gap in r²SCAN was typically 30 to 50% narrower than HSE06's, which may itself be too wide.", "With spin–orbit coupling a gap in r²SCAN is usually too narrow, so it needn't be nearer the real one than the gap without."], "caution": "Some of these results are doubtful; see the notes after them.", "structure": {"cell": {"a": 10.002, "b": 5.716, "c": 15.691, "beta": 102.76}, "sites": [["Ba", "4i", 0.1256, 0, 0.4285], ["Ba", "4i", 0.2977, 0, 0.7521], ["Ba", "4i", 0.3425, 0, 0.0789], ["Pt", "2a", 0, 0, 0], ["Pt", "2d", 0, 0.5, 0.5], ["Pt", "4i", 0.0193, 0, 0.1791], ["Pt", "4i", 0.3984, 0, 0.3207], ["O", "4i", 0.1424, 0, 0.9262], ["O", "4i", 0.186, 0, 0.2803], ["O", "4i", 0.4091, 0, 0.6046], ["O", "8j", 0.087, 0.2239, 0.0985], ["O", "8j", 0.0866, 0.2587, 0.7719], ["O", "8j", 0.1213, 0.2725, 0.5822]], "relaxed_in": "r²SCAN", "starting_structure": "a calculated one from the Alexandria database"}, "values": {"sites": {"Ba1": {"Vzz_1e21_V_per_m2": 9.49, "asymmetry": 0.82, "isotope": "137Ba", "quadrupole_coupling_size_MHz": 54.2, "highest_NQR_line_MHz": 30.0}, "Ba2": {"Vzz_1e21_V_per_m2": 9.92, "asymmetry": 0.09, "isotope": "137Ba", "quadrupole_coupling_size_MHz": 56.6, "highest_NQR_line_MHz": 28.3}, "Ba3": {"Vzz_1e21_V_per_m2": 7.92, "asymmetry": 0.01, "isotope": "137Ba", "quadrupole_coupling_size_MHz": 45.2, "highest_NQR_line_MHz": 22.6}, "Pt1": {"Vzz_1e21_V_per_m2": null}, "Pt2": {"Vzz_1e21_V_per_m2": null}, "Pt3": {"Vzz_1e21_V_per_m2": null}, "Pt4": {"Vzz_1e21_V_per_m2": null}, "O1": {"Vzz_1e21_V_per_m2": -13.7, "asymmetry": 0.23, "Vzz_axis": "along b", "isotope": "17O", "quadrupole_coupling_size_MHz": 8.46, "highest_NQR_line_MHz": 2.51}, "O2": {"Vzz_1e21_V_per_m2": 15.5, "asymmetry": 0.44, "Vzz_axis": "at 17° to its shortest bond (to Pt)", "isotope": "17O", "quadrupole_coupling_size_MHz": 9.6, "highest_NQR_line_MHz": 2.78}, "O3": {"Vzz_1e21_V_per_m2": -14.2, "asymmetry": 0.35, "Vzz_axis": "along b", "isotope": "17O", "quadrupole_coupling_size_MHz": 8.81, "highest_NQR_line_MHz": 2.58}, "O4": {"Vzz_1e21_V_per_m2": -14.6, "asymmetry": 0.32, "Vzz_axis": "at 90° to its shortest bond (to Pt)", "isotope": "17O", "quadrupole_coupling_size_MHz": 9.06, "highest_NQR_line_MHz": 2.66}, "O5": {"Vzz_1e21_V_per_m2": 16.0, "asymmetry": 0.53, "Vzz_axis": "at 15° to its shortest bond (to Pt)", "isotope": "17O", "quadrupole_coupling_size_MHz": 9.93, "highest_NQR_line_MHz": 2.84}, "O6": {"Vzz_1e21_V_per_m2": -13.5, "asymmetry": 0.26, "Vzz_axis": "at 90° to its shortest bond (to Pt)", "isotope": "17O", "quadrupole_coupling_size_MHz": 8.38, "highest_NQR_line_MHz": 2.48}}}, "ground_state": {"method": "r²SCAN", "program": "dft", "energy_above_hull_meV_per_atom": 29, "magnetic_order": "none"}, "notes_on_the_results": {"notes": ["In 10²¹ V/m², Vzz comes out as −8.44 (asymmetry 0.86) at Pt1, +7.13 (asymmetry 0.38) at Pt2, +6.69 (asymmetry 0.09) at Pt3 and +7.05 (asymmetry 0.87) at Pt4. That isn't given as a value, since it's what is left of large parts that cancel, on which our codes have disagreed.", "By Löwdin's projections, O2's p orbital along the axis of Vzz holds 1.43 electrons, and the two across it 1.76 each on average; O4's p orbital along the axis of Vzz holds 1.84 electrons, and the two across it 1.51 each on average; O5's p orbital along the axis of Vzz holds 1.42 electrons, and the two across it 1.77 each on average. These counts move charge from anions to cations, so they compare only between sites with like neighbours, and to about 0.03 electron. In our tests such counts followed large changes of a gradient, but not always those of about 10%.", "Where the asymmetry is near 1, Vzz's sign and axis say little.", "The remaining notes are on the crystal's structure and ground state.", "The crystal lies 29 meV per atom above another structure of this formula, one built by analogy with a form of BaMnO₃, in space group P6_3cm.", "The ground state's band edges weren't searched for again with spin–orbit coupling, so its gap with that may be too wide."]}, "run_times": {"this_property": ["r²SCAN single point with electric field gradients (30 atoms, 98 k-points): 12 s on 16 vCPUs (Intel Xeon).", "r²SCAN single point (30 atoms, 98 k-points): 23 s on 16 vCPUs (Intel Xeon).", "Together these used 9.3 vCPU-minutes."]}}